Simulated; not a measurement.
{"series": "Loss of a proton from Pb(II) with 1 × L, at a net charge of −1", "what_changes": "the ligand L", "about": "These values are gathered from the members' own records, and the series may have further members that aren't given here. A pair of members is compared in the methods that have both. The methods disagree on it if two put it in opposite orders, each by more than any stated margin, and it's otherwise too close to tell if one is within that margin. Signs are counted likewise. A percentage is null where the mean size is within the margin. Agreement between methods doesn't show that they're right.", "quantities": [{"quantity": "pKa, with 12 outer waters", "methods_and_checks": ["Single points in def2-TZVPD and SMD water, with any CCSD(T) in a local approximation (DLPNO) and near its basis limit, on B3LYP-D4's structures and vibrations of the lowest forms that a learned potential proposed, at 25 °C. Any CCSD(T) has ωB97M-V's outer waters. All methods share their arrangements, which scatter by about 6 kJ/mol a solute, so small differences between members may be chance. Against 183 pKa values of complexes and oxoacids that were measured, or follow from measured constants, ωB97M-V's values with 12 outer waters were 1.6 powers of ten off on average (26% of their mean size), with a mean error of −0.3. The other methods' average misses were: PBE0-D3(BJ) 2.2, r²SCAN-D4 2.6, CCSD(T) 2.1 (on 81). Between like-charged cases that differ only in the ion or the ligand, the 1548 changes were off by 55% of their measured mean size, and 90% of the 1221 of a power of ten or more had the right sign. Within one oxidation state, the 563 changes were off by 80% of their measured mean size, and 85% of the 362 of a power of ten or more had the right sign. The check of ωB97M-V, whose marks were 2 powers of ten, 50% and 85%, was missed. "], "members": [{"member": "1-hydroxyethane-1,1-diphosphonate", "note": "[Pb(C₂H₅O₇P₂)(H₂O)₃]⁻ ⇌ [Pb(C₂H₄O₇P₂)(H₂O)]²⁻ + 2 H₂O + H⁺.", "ωB97M-V": 3.5, "PBE0-D3(BJ)": 2.7, "r²SCAN-D4": 1.7}, {"member": "citrate", "note": "[Pb(C₆H₅O₇)(H₂O)₂]⁻ ⇌ [Pb(C₆H₄O₇)(H₂O)]²⁻ + H₂O + H⁺.", "ωB97M-V": 7.0, "PBE0-D3(BJ)": 5.9, "r²SCAN-D4": 5.8}], "agreement": {"margin": 0.5, "all methods": {"on_each_member's_sign": {"agree": 2, "disagree": 0}, "on_each_pair's_order": {"agree": 1, "disagree": 0}}, "PBE0-D3(BJ) against ωB97M-V": {"on_each_member's_sign": {"agree": 2, "disagree": 0}, "on_each_pair's_order": {"agree": 1, "disagree": 0}, "mean_difference": -0.95, "mean_absolute_difference_as_percent_of_the_mean_size": 18.1, "mean_absolute_difference_in_changes_between_members_as_percent_of_their_mean_size": 8.6}, "r²SCAN-D4 against ωB97M-V": {"on_each_member's_sign": {"agree": 2, "disagree": 0}, "on_each_pair's_order": {"agree": 1, "disagree": 0}, "mean_difference": -1.5, "mean_absolute_difference_as_percent_of_the_mean_size": 28.6, "mean_absolute_difference_in_changes_between_members_as_percent_of_their_mean_size": 17.1}}}, {"quantity": "pKa, with no outer waters", "methods_and_checks": ["Single points in def2-TZVPD and SMD water, with any CCSD(T) in a local approximation (DLPNO) and near its basis limit, on B3LYP-D4's structures and vibrations of the lowest forms that a learned potential proposed, at 25 °C. Each species' form was chosen by ωB97M-V, allowing for outer waters, and so needn't be its lowest without them, or in another method. Against 184 pKa values of complexes and oxoacids that were measured, or follow from measured constants, ωB97M-V's values with no outer waters were 3.7 powers of ten off on average (61% of their mean size), with a mean error of −1.6. The other methods' average misses were: PBE0-D3(BJ) 3.7, r²SCAN-D4 3.6, LC-ωPBE-D3(BJ) 3.8, CCSD(T) 4.3 (on 98). Between like-charged cases that differ only in the ion or the ligand, the 1583 changes were off by 91% of their measured mean size, and 87% of the 1256 of a power of ten or more had the right sign. Within one oxidation state, the 564 changes were off by 118% of their measured mean size, and 85% of the 363 of a power of ten or more had the right sign. The check of ωB97M-V, whose marks were 2 powers of ten, 50% and 85%, was missed. "], "members": [{"member": "1-hydroxyethane-1,1-diphosphonate", "note": "[Pb(C₂H₅O₇P₂)(H₂O)₃]⁻ ⇌ [Pb(C₂H₄O₇P₂)(H₂O)]²⁻ + 2 H₂O + H⁺.", "ωB97M-V": 2.7, "PBE0-D3(BJ)": 6.3, "r²SCAN-D4": 5.1, "LC-ωPBE-D3(BJ)": 4.9}, {"member": "citrate", "note": "[Pb(C₆H₅O₇)(H₂O)₂]⁻ ⇌ [Pb(C₆H₄O₇)(H₂O)]²⁻ + H₂O + H⁺.", "ωB97M-V": 8.9, "PBE0-D3(BJ)": 12.2, "r²SCAN-D4": 11.0, "LC-ωPBE-D3(BJ)": 11.6}], "agreement": {"margin": 0.5, "all methods": {"on_each_member's_sign": {"agree": 2, "disagree": 0}, "on_each_pair's_order": {"agree": 1, "disagree": 0}}, "PBE0-D3(BJ) against ωB97M-V": {"on_each_member's_sign": {"agree": 2, "disagree": 0}, "on_each_pair's_order": {"agree": 1, "disagree": 0}, "mean_difference": 3.45, "mean_absolute_difference_as_percent_of_the_mean_size": 59.5, "mean_absolute_difference_in_changes_between_members_as_percent_of_their_mean_size": 4.8}, "r²SCAN-D4 against ωB97M-V": {"on_each_member's_sign": {"agree": 2, "disagree": 0}, "on_each_pair's_order": {"agree": 1, "disagree": 0}, "mean_difference": 2.25, "mean_absolute_difference_as_percent_of_the_mean_size": 38.8, "mean_absolute_difference_in_changes_between_members_as_percent_of_their_mean_size": 4.8}, "LC-ωPBE-D3(BJ) against ωB97M-V": {"on_each_member's_sign": {"agree": 2, "disagree": 0}, "on_each_pair's_order": {"agree": 1, "disagree": 0}, "mean_difference": 2.45, "mean_absolute_difference_as_percent_of_the_mean_size": 42.2, "mean_absolute_difference_in_changes_between_members_as_percent_of_their_mean_size": 8.1}}}]}